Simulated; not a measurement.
{"formula": "Pd6AuSn", "space_group": "P4/mmm", "property": "Bader charges", "method": {"name": "r²SCAN, with Bader's analysis of the density", "program": "our DFT code", "known_error": "In our tests on over 100 crystals, our DFT code's and VASP's mean charges of an element differed by 0.01 e in the median, and by about 0.3 e at most, in perchlorates, where our DFT code's match a calculation with all the electrons."}, "notes": ["Sites are numbered by element in the order of the structure's list, and are given only where an element's atoms differ by 0.05 e or more.", "A Bader charge is not an oxidation state: in a salt it's usually smaller, and in an alloy it also counts how the atoms share the space.", "Our own script averages the atoms' charges, and gives any maximum of the density on a bond between two like atoms of a non-metal or metalloid to those atoms.", "Electrons between the atoms, as in an electride, count as an atom's unless the density has a maximum there.", "The values leave out spin–orbit coupling."], "caution": "The crystal's structure or ground state is in some doubt; see the notes after the results.", "values": {"mean_charges_e": {"Pd": -0.12, "Au": -0.19, "Sn": 0.91}, "charges_of_unlike_sites_e": {"Pd1": 0.0, "Pd2": -0.22, "Pd3": -0.13}, "mean_basin_volumes_Å3": {"Pd": 15.6, "Au": 17.6, "Sn": 15.1}}, "structure": {"cell": {"a": 4.046, "c": 7.705}, "sites": [["Pd", "1a", 0, 0, 0], ["Pd", "1b", 0, 0, 0.5], ["Pd", "4i", 0, 0.5, 0.2526], ["Au", "1c", 0.5, 0.5, 0], ["Sn", "1d", 0.5, 0.5, 0.5]], "relaxed_in": "r²SCAN", "starting_structure": "a calculated one from the Alexandria database"}, "ground_state": {"method": "r²SCAN", "program": "our DFT code", "energy_above_hull_meV_per_atom": 18, "magnetic_order": "none"}, "notes_on_the_results": {"notes": ["The remaining notes are on the crystal's structure and ground state.", "Another structure of this formula, one built by analogy with a form of Pd₆AuCd, in space group C2/m, lies 18 meV per atom below the crystal."]}, "run_times": {"this_property": ["Our DFT code, r²SCAN single point with Bader charges (8 atoms, 720 k-points): 19 s on 4 vCPUs (AMD EPYC)."]}}